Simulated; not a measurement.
{"step": "Al(C2H5)3* → Al(C2H5)2* + C2H5*", "covered_by": "acac*, 4 in the cell, or 2.4 a nm²", "abbreviations": {"acac": "acetylacetonate, C5H7O2"}, "face": "NiAl(110)", "about": "Part of a network of reactions for the thermal atomic layer deposition of NiAl on itself. The slab was cut from the crystal at rev-vdW-DF2's lattice (a = 2.881 Å), and is 6.2 Å thick, with its lowest 50% of atoms held and Al and Ni outermost. In rev-vdW-DF2 it had the lowest surface energy of 8 endings of 5 low-index faces that aren't polar, each in its smallest cell, at chemical potentials midway between those of the film's equilibria with its two neighbouring solids. In rev-vdW-DF2's tests of this slab with Cl, CO and an adatom, a finer k-mesh than the energies' moved an energy of adsorption by up to 0.02 eV (1.2%), a wider cell (where the site was the same) by 0.01 eV (1.1%), and more held layers by 0.04 eV (2.9%), where the percentages are of those energies' mean size.", "method": "Plane-wave PAW DFT in our DFT code. rev-vdW-DF2 made the structures and vibrations, from starts that learned potentials proposed, and r²SCAN+rVV10, optB88-vdW and RPBE are single points on those structures. optB88-vdW is close kin to rev-vdW-DF2, so their agreement shows little. RPBE has no dispersion, so it binds large fragments too weakly, to the slab and to each other. A star marks what is adsorbed. Energies are electronic, with no zero-point energy unless they say so. PET-MAD ran with D3 dispersion. The slab is Al56Ni56, with its lowest 56 atoms held, in a cell of 1.64 nm² by 25 Å, with a dipole correction. Its k-mesh is 2×2 shifted for structures and 3×3 for energies, which are extrapolated from a Gaussian smearing of 0.2 eV. Each energy had a search for lower electronic states. rev-vdW-DF2's also tested for a magnet, and the other methods have spin only where it found one. In a bond or a structure the slab's atoms are marked (s) and the layer's (l), and z is from the slab's highest atom under the layer alone. Atoms count as bonded within 1.22 times the sum of their covalent radii plus 0.1 Å, and hollows of different stacking aren't told apart. Wavenumbers are with the slab held still, so by the reduced mass the stretch of a bond to one of its atoms is too low, by up to about half where that atom is much the lighter. The layer is held still too, so the stretch of a heavy atom's bond to one of its light atoms can be several times too low. The layer's copies are spectators, and whatever the equation names is added to them. Every structure has that same count, which stay whole on the slab but are arranged anew, and its energy is taken against the layer alone, as its own search arranged it, which needn't be the lowest way. What is added can squeeze the spectators into the rest of a small cell, which can cost more than on a wide face at this coverage. Only a metal atom that is added, bare or in a complex, may bond to spectators, and not if one of its ligands is their like. Any other bond to one counts as another species, and so as another step. Whether such a layer would form, or last at a process's temperature, isn't tested here. Each reactant and product is at its lowest found, in a cell of its own with the whole layer. But Al(C2H5)3* was sought by landing the free molecule, so a lower form may lie behind a barrier. A path may pass through such a form, and the values still count from the given one.", "the_layer_alone_in_rev-vdW-DF2": {"copies_by_their_bonds": {"O to 1 Al (×2)": 4}}, "search": "The learned potential PET-MAD began 18 scans and 40 guesses with the bonds half made, tried tops in 64 further arrangements of the spectators, and refined the lowest. DFT tried 4 of its lowest paths, and a lower one may exist. Moves between sites, of the spectators too, are taken to be faster than the step.", "known_errors": ["Against 15 barriers of small molecules on Ru, Rh, Ir and NiAl, derived from measurements (three are those of functionals that match molecular beams, one of them RPBE), the mean absolute error was 0.41 eV (46% of the mean size) in rev-vdW-DF2, 0.50 (55%) in r²SCAN+rVV10, 0.35 (39%) in optB88-vdW and 0.16 (18%) in RPBE. On average rev-vdW-DF2 put the 7 from the gas 0.56 eV (77%) too low, the 5 splittings on the surface 0.29 eV (31%) too low and the 3 recombinations 0.28 eV (22%) too high. In rev-vdW-DF2, 29 differences between them of over 0.2 eV (0.87 on average) were 58% off, and 86% had the right sign. So rev-vdW-DF2 missed our pass mark (0.2 eV and 25%, with differences under 50% off and 85% right in sign). RPBE met it. Trends between faces are barely tested. No measured case had a halogen, a precursor or a large ligand, or was on Mo or a silicide.", "In all 26 whole reactions that were checked against tabulated enthalpies (of metal halides, carbonyls and RuO₄), all four methods put the way from the gaseous precursor to the film too far uphill, by a mean 1.6 to 1.9 eV a molecule (47% to 57% of the mean size). Their spread doesn't show this error, and how it's shared among the steps is unknown.", "That check is of clean faces. Among spectators only two values were checked, water's binding among O on Ru and CO's barrier to burning among O on Rh (with 0.44 of a layer, against the measured 0.5), and the mean absolute error was 0.18 eV (20% of the mean size) in rev-vdW-DF2, 0.33 (37%) in r²SCAN+rVV10, 0.18 (21%) in optB88-vdW and 0.27 (30%) in RPBE. These are too few for a pass.", "A lower arrangement may exist. A fragment that is no step's reactant has seldom had such a start.", "Of 161 random states and tops on covered faces, a search twice as long from another seed found one lower by over 0.1 eV for 29 (18%), by 1.12 eV at most, and only a higher one for 25. It found one for 1 of the 2 that had none.", "In 14 random cases with no spin in the narrower cells, VASP's r²SCAN+rVV10 gave the saddles' heights over their two ends within 0.008 eV of this program's on average (1.0% of their mean size), and 0.04 eV at worst."], "outcome": "The top is a saddle that was converged on DFT's forces, with a negative curvature along its mode. DFT relaxations from its two sides gave the structures before and after it. Those could stop at 0.05 eV/Å, so either may be a shelf and no true minimum.", "top_above_the_reactants_eV": {"covered": {"rev-vdW-DF2": 0.93, "r²SCAN+rVV10": 1.17, "optB88-vdW": 0.78, "RPBE": 0.04, "range": "1.13 eV, 155% of their mean size (0.39 eV without RPBE)"}, "clean": {"r²SCAN+rVV10": 0.19, "optB88-vdW": 0.27, "RPBE": 0.26}}, "top_above_the_free_molecule_eV": {"covered": {"rev-vdW-DF2": 0.23, "r²SCAN+rVV10": 0.05, "optB88-vdW": 0.03, "RPBE": 2.73, "range": "2.70 eV, 355% of their mean size (0.20 eV without RPBE)", "signs": "too near zero to tell"}, "clean": {"r²SCAN+rVV10": -1.18, "RPBE": 0.42}}, "rise_of_the_top_from_the_clean_face_eV": {"r²SCAN+rVV10": 1.23, "optB88-vdW": 1.01, "RPBE": 2.31, "signs": "agree"}, "entrance": {"about": "A rough estimate of what it costs to get through the layer. PET-MAD pressed the molecule through the layer onto the slab and lifted it off in several ways, and DFT relaxed only the highest point of the lowest one or two, with the height of its centre held and springs that keep its bonds from stretching far, which can raise it. A point whose layer then moved by over 0.8 Å is passed over, so the easiest way in may be lower. It lay 1.7 Å from the slab. That is no saddle, it includes any rearranging of the layer, and the factor has no entropy. In rev-vdW-DF2 it takes 2.0 eV/Å to hold it there, so it's on a steep slope, and the top lies elsewhere. The layer moved by up to 0.6 Å in that relaxation, so a point further in may lie higher.", "above_the_free_molecule_eV": {"rev-vdW-DF2": 0.51, "r²SCAN+rVV10": 0.07, "optB88-vdW": 0.45, "RPBE": 3.9, "range": "3.83 eV, 311% of their mean size (0.44 eV without RPBE)", "signs": "agree"}, "°C": [200, 300, 400], "log10_Boltzmann_factor": {"rev-vdW-DF2": [-5.5, -4.5, -3.9], "r²SCAN+rVV10": [-0.7, -0.6, -0.5], "optB88-vdW": [-4.8, -3.9, -3.4], "RPBE": [-41.5, -34.3, -29.2], "range": [40.8, 33.7, 28.7], "range_without_RPBE": [4.8, 3.9, 3.4]}}, "rates": {"about": "By transition-state theory, at kT/h over the highest in free energy of the top and the two sides, with no tunnelling, diffusion or count of equivalent paths. Where two fragments meet, a constant is per site, and is to be multiplied by both coverages. The adsorbate's atoms vibrate harmonically on a rigid slab, with imaginary modes and those under 50 cm⁻¹ raised to that, which understates the entropy of what is loosely bound. They leave out the layer's own vibrations and the entropy of its arrangements. The products apart have no energy here, so no rise to them is counted.", "°C": [200, 300, 400], "forward": {"rev-vdW-DF2_zero_point_change_to_the_top_eV": 0.01, "rev-vdW-DF2_prefactor_over_the_top_at_300_°C_per_s": "5.6e+11", "log10_rate_constant_per_s": {"rev-vdW-DF2": [1.7, 3.4, 4.7], "r²SCAN+rVV10": [-0.8, 1.4, 2.9], "optB88-vdW": [3.3, 4.8, 5.8], "RPBE": [11.2, 11.3, 11.4], "range": [12.0, 9.9, 8.5], "range_without_RPBE": [4.1, 3.4, 2.9]}}, "from_the_gas": {"about": "Of an ideal gas that is trapped at every collision, and then either leaves or takes this step, on 15 sites a nm². It assumes a free way to where the path begins, which may be a ready hole in the layer, so the real chance may be orders of magnitude lower, as by the entrance's factor.", "collisions_per_site_and_s_at_10_Pa": [7600.0, 6900.0, 6300.0], "log10_chance_per_collision_if_the_way_in_is_free": {"rev-vdW-DF2": [-10.6, -10.0, -9.6], "r²SCAN+rVV10": [-8.7, -8.4, -8.2], "optB88-vdW": [-8.5, -8.3, -8.1], "RPBE": [-37.2, -32.0, -28.3], "range": [28.7, 23.7, 20.2], "range_without_RPBE": [2.1, 1.7, 1.5]}}}, "in_rev-vdW-DF2": {"apart": {"Al(C2H5)3*": "no bond to the slab; Al to a spectator's O"}, "along_the_path": {"before": {"eV_against_the_top_on_the_structures_mesh": -0.2, "parting_Al1–C2_Å": 2.37, "bonded": "Al to 1 Al and 1 Ni; C to 1 Al"}, "top": {"eV_against_the_top_on_the_structures_mesh": 0.0, "parting_Al1–C2_Å": 2.95, "bonded": "Al to 2 Al and 1 Ni; C to 1 Al"}, "after": {"eV_against_the_top_on_the_structures_mesh": -0.27, "parting_Al1–C2_Å": 3.46, "bonded": "Al to 2 Al and 2 Ni; C to 1 Al and 1 Ni"}}, "at_the_top": {"bonds_to_the_slab_Å": {"Al1–Ni(s)": [2.38], "Al1–Al(s)": [2.96, 3.11], "C2–Al(s)": [2.1]}, "own_bonds_Å": {"C2–C5": 1.53, "Al1–C9": 2.01, "C9–C12": 1.53, "Al1–C16": 2.02, "C16–C19": 1.53}, "bader_charge_e": -0.22, "bader_charges_e": {"Al1": 1.98, "C2": -0.64, "C5": -0.0, "C9": -0.62, "C12": 0.01, "C16": -0.64, "C19": 0.03}, "work_function_eV": {"the_layer_alone": 3.18, "with_it": 3.1}, "wavenumbers_cm-1": "107i 65 74 91 101 116 131 137 167 177 195 201 217 237 267 290 298 338 392 481 506 528 559 585 882 886 902 925 934 947 983 998 1007 1136 1146 1154 1196 1206 1209 1349 1350 1359 1383 1390 1399 1429 1442 1442 1444 1448 1457 2879 2883 2893 2899 2904 2919 2927 2932 2943 2949 2957 2973 2989 2996 3011", "to_the_nearest_spectators_Å": ["H13–H(l) 2.13", "H3–O(l) 2.21", "H10–H(l) 2.33"], "structure_Å": "Al1 0.00 0.00 1.90; C2 2.59 -1.40 1.88; H3 3.15 -2.34 1.82; H4 1.75 -1.66 2.54; C5 3.47 -0.36 2.57; H6 4.48 -0.33 2.13; H7 3.60 -0.60 3.64; H8 3.07 0.67 2.52; C9 -0.39 -1.33 3.37; H10 -1.40 -1.07 3.76; H11 0.31 -1.04 4.17; C12 -0.31 -2.83 3.10; H13 -0.29 -3.42 4.04; H14 -1.17 -3.18 2.51; H15 0.59 -3.12 2.54; C16 0.58 1.72 2.79; H17 1.54 1.99 2.32; H18 -0.09 2.54 2.48; C19 0.72 1.71 4.32; H20 0.97 2.71 4.73; H21 -0.21 1.39 4.82; H22 1.51 1.02 4.65; Al(s) -0.63 2.07 -0.33; Al(s) 1.81 -1.26 -0.07; Ni(s) -0.56 -0.41 -0.37; H(l) -2.17 -4.03 4.83; O(l) 3.69 -4.49 1.80; H(l) -3.56 -0.24 3.47"}}, "notes": ["Al(C2H5)3* is bound differently on the clean face (Al to 2 Al and 2 Ni; C to 1 Al), so the two faces' values are of unlike states.", "Some of the clean face's values are from a cell of another width.", "In RPBE the reactant lies above the free molecule at this structure, so barriers and rates from that state mean little there."], "run_times": ["a search for a fragment's layers with the learned potential PET-MAD (224 atoms): 5,037 s on 16 vCPUs (AMD EPYC).", "anneals by molecular dynamics, and relaxations with a learned potential, and not DFT (168 atoms): 86 s on one shared H100.", "relaxations with a learned potential, and not DFT (168 atoms): 3 s on one shared H100.", "rev-vdW-DF2 relaxation of a slab in our DFT code, 4 runs (168 atoms): 335 to 505 s each on 16 vCPUs (AMD EPYC).", "rev-vdW-DF2 single point on a slab in our DFT code, with a search for lower electronic states, 4 runs (168 to 190 atoms): 97 to 1,353 s each on 16 vCPUs (AMD EPYC, Intel Xeon).", "a search for a fragment's poses with the learned potential PET-MAD (134 atoms): 1,502 s on 16 vCPUs (AMD EPYC).", "a search for a step's saddles with the learned potential PET-MAD, 2 runs (134 to 190 atoms): 1,001 to 3,788 s each on 16 vCPUs (Intel Xeon).", "a search for a fragment's poses among spectators with the learned potential PET-MAD (190 atoms): 3,359 s on 16 vCPUs (AMD EPYC).", "rev-vdW-DF2 search for a saddle and its ends in our DFT code, with the learned potential PET-MAD choosing the steps (190 atoms): 4,396 s on 16 vCPUs (Intel Xeon).", "r²SCAN+rVV10 single point on a slab in our DFT code, with a search for lower electronic states, 2 runs (168 to 190 atoms): 384 to 484 s each on 16 vCPUs (AMD EPYC, Intel Xeon).", "optB88-vdW single point on a slab in our DFT code, with a search for lower electronic states, 2 runs (168 to 190 atoms): 299 to 328 s each on 16 vCPUs (AMD EPYC, Intel Xeon).", "RPBE single point on a slab in our DFT code, with a search for lower electronic states, 2 runs (168 to 190 atoms): 62 to 73 s each on 16 vCPUs (AMD EPYC, Intel Xeon).", "rev-vdW-DF2 force constants of an adsorbate by finite differences in our DFT code, 4 runs (190 atoms): 982 to 2,426 s each on 16 vCPUs (AMD EPYC, Intel Xeon)."]}